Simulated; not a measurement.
{"formula": "MgCuP", "space_group": "F-43m", "property": "spin–orbit splittings at the band edges", "method": {"name": "r²SCAN with spin–orbit coupling", "program": "dft", "known_error": "In our tests on 11 semiconductors with no atom heavier than tellurium, r²SCAN's split-off energies were typically 5% under the measured ones (in Carrier and Wei, arXiv:cond-mat/0403409), while its gaps are usually too narrow, and its spin splittings have had only one test against measurement (Sakano et al., arXiv:1205.3005)."}, "notes": ["The bands, and so the gap, were made self-consistent with spin–orbit coupling, with no atom moved.", "The remaining notes are on the crystal's structure and ground state.", "The gap in r²SCAN is typically 20 to 30% too narrow, by our tests."], "caution": "The crystal's structure or ground state is in some doubt; see the notes after the results.", "structure": {"cell": {"a": 5.797}, "sites": [["Mg", "4a", 0, 0, 0], ["Cu", "4b", 0.5, 0.5, 0.5], ["P", "4c", 0.25, 0.25, 0.25]], "relaxed_in": "r²SCAN", "starting_structure": "a calculated one from the Alexandria database"}, "values": {"r²SCAN_gap_without_the_coupling_eV": 1.15, "r²SCAN_gap_with_the_coupling_eV": 1.13, "valence_top_at": "Γ", "conduction_bottom_at": "X", "valence_split_off_energy_eV": 0.035, "valence_spin_splitting_meV": 0, "valence_spin_splitting_coefficient_α_eV_Å": "under 0.05", "conduction_spin_splitting_meV": 0, "conduction_spin_splitting_coefficient_α_eV_Å": "under 0.05"}, "ground_state": {"method": "r²SCAN", "program": "dft", "energy_above_hull_meV_per_atom": 57, "magnetic_order": "none"}, "notes_on_the_results": {"notes": ["Without the coupling, the valence edge at Γ is a threefold level. With it, the edge there is twofold, counting spins, and a fourfold level lies 35 meV lower, which is the split-off energy. The coupling has the reverse of its sign in p orbitals, so papers often give this energy a minus sign.", "Without the coupling, the conduction edge isn't a threefold level that lies clear of the other bands, so it gets no split-off energy.", "Spins at the valence edge: the band's two branches lie within 1 meV of each other. Near Γ they have no splitting that is linear in k, or one with a coefficient under 0.05 eV Å.", "Spins at the conduction edge: the band's two branches lie within 1 meV of each other. Near X they have no splitting that is linear in k, or one with a coefficient under 0.05 eV Å. The fit gives about 0.042, which is too small to be resolved here.", "The remaining notes are on the crystal's structure and ground state.", "The crystal lies 57 meV per atom above another structure of this formula, one from the Materials Project in space group Pnma."]}, "run_times": {"this_property": ["r²SCAN+SOC single point with band energies (3 atoms, 6×6×6 k-mesh, with a search for the band edges over many further k-points): 7 s on 4 vCPUs (Intel Xeon)."]}}